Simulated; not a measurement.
{"material": "amorphous Si₆₇H₂₅C₈ at 2.216 g/cm³", "nominal_atomic_percent": {"C": 8.0, "H": 25.0, "Si": 67.0}, "how_its_cells_were_made": "Learned potentials (NEPs) cooled 6 melts of about 120 atoms (starting temperature 2100 to 3100 K) at 4.7 to 98 K/ps, at the stated density. Of several coolings of each, the amorphous one of lowest energy was annealed by the learned potential PET-MAD. The amorphous ones were 6 from NEP89. VASP, in r²SCAN+rVV10 without spin, then relaxed each glass's atoms at 0 K. Springs hindered gas molecules from forming while it was hot. The density is an input. So fast a quench leaves far more dangling bonds than a real film has, and the composition may really crystallise or unmix.", "caution": "Some of these results are doubtful; see the notes after them.", "remarks": ["Some of these results are doubtful; see the notes after them."], "cells": 6, "density": {"method": "It's an input.", "g_per_cm3": 2.22}, "pressure": {"method": "The static pressure at that density, in r²SCAN+rVV10 by our DFT code.", "known_error": "It was within 1.5 GPa of VASP's in 19 films. It depends on the quench, and isn't a prediction of a deposited film's stress.", "gpa": 2.7}, "thermal_conductivity": {"method": "Calculated by the harmonic theory of Allen and Feldman, in r²SCAN+rVV10 without spin, by our plane-wave PAW DFT code. That relaxed each cell's atoms again at its volume, to 0.003 eV/Å, and found its force constants by perturbation theory, at 500 eV and the k-point (¼, ¼, ¼). They were interpolated to 4×4×4 wavevectors, with the long-ranged forces of the Born charges. Those forces are left out in cells 1, 2, 3, 4 and 6, where the filled and empty levels at that k-point, which may be a defect's, lie within 0.5 eV, and the levels there are smeared by 0.05 eV. A mode's diffusivity sums its couplings to the others by the heat flux, and we gave that sum's delta function a Gaussian's standard deviation of 1.1 to 1.2 meV, which is four spacings of the lower half of the modes. The modes have Bose–Einstein statistics, and the structure is frozen at every temperature. Anharmonicity, the long free paths of sound waves, any electrons' heat and a film's interfaces are left out.", "known_error": "It failed its check, and can read far too low. For 17 films of silicon nitride, silicon and carbon at room temperature, it gave a median 0.7 of the measured value, and 0.4 to 1.0 for eight in ten. It told them apart no better than one constant does. Hydrogenated silicon came out at a third of the measured value, and a bulk diamond-like carbon at under a tenth. Three carbon films read 0.8 to 1.5 at room temperature, and 0.4 to 0.9 at 100 K.", "numerical_tests": "In tests on ten networks' cells, more k-points moved the value at 300 K by 1% or less, and the Born charges' forces by up to 3%. Twice the atoms raised silicon's by 11%. VASP's force constants, with our own sum, agreed within about 1% in one cell.", "cautions": ["Some of these results are doubtful; see the notes after them."], "at_300_k_w_per_m_k": 0.632, "its_standard_error_over_the_cells": 0.008, "by_cell_at_300_k_w_per_m_k": {"1": 0.638, "2": 0.646, "3": 0.624, "4": 0.598, "5": 0.636, "6": 0.652}, "thermal_diffusivity_at_300_k_mm2_per_s": 0.351, "by_temperature_w_per_m_k": {"100 K": 0.385, "150 K": 0.501, "200 K": 0.567, "250 K": 0.607, "300 K": 0.632, "400 K": 0.661, "500 K": 0.675, "600 K": 0.683}, "notes_on_the_results": {"cautions": ["In every cell, halving or doubling the Gaussian changes the value at 100 K by 10 to 15%."]}}, "minimum_thermal_conductivity": {"method": "Cahill and Pohl's formula, for comparison, with the speeds of sound from Voigt's averages of VASP's r²SCAN+rVV10 elastic constants. For those a learned potential proposed how the ions follow a strain.", "known_error": "For 17 films, the value at 300 K was a median 0.75 of the measured one, and 0.55 to 1.5 for eight in ten. It told them apart no better than one constant does.", "longitudinal_and_transverse_speeds_km_per_s": [7.52, 4.28], "at_300_k_w_per_m_k": 1.2, "at_high_temperature_w_per_m_k": 1.5}, "thermodynamics": {"method": "Our harmonic sums over the same r²SCAN+rVV10 modes of our DFT code, at constant volume.", "known_error": "They weren't checked against measurements. They leave out anharmonicity, expansion, the glass transition and the configurational entropy.", "heat_capacity_j_per_g_k": {"100 K": 0.322, "150 K": 0.5, "200 K": 0.637, "250 K": 0.738, "300 K": 0.814, "400 K": 0.915, "500 K": 0.98, "600 K": 1.03}, "vibrational_entropy_at_300_k_j_per_k_and_mole_of_atoms": 16.3, "zero_point_energy_mev_per_atom": 116.0}, "vibrations": {"method": "Our sums over the same harmonic r²SCAN+rVV10 modes and Allen–Feldman diffusivities of our DFT code, with the cells pooled. A participation ratio is 1 where all atoms share a mode's energy equally.", "known_error": "They weren't checked against measurements. In four cells of various glasses, VASP's wavenumbers agreed within about 5 cm⁻¹ (root mean square). So small a cell describes the lowest band poorly, and overstates a localised mode's participation ratio.", "columns": ["per cent of the modes", "their mean diffusivity in mm²/s", "per cent of the conductivity at 300 K", "their mean participation ratio at Γ", "per cent of the infrared intensity at Γ, by the Born charges of cell 5"], "by_wavenumber_per_cm": {"0 to 200": [25.4, 0.594, 63.7, 0.43, 3.2], "200 to 400": [23.1, 0.333, 28.4, 0.35, 6.7], "400 to 600": [26.0, 0.098, 7.6, 0.22, 13.7], "600 to 800": [7.5, 0.02, 0.3, 0.04, 38.7], "800 to 1000": [2.9, 0.003, 0.0, 0.03, 15.6], "1000 to 1200": [1.4, 0.001, 0.0, 0.03, 1.5], "1200 to 1400": [2.8, 0.003, 0.0, 0.04, 2.3], "1400 to 1600": [2.7, 0.003, 0.0, 0.04, 0.5], "2000 to 2200": [1.7, 0.001, 0.0, 0.01, 11.9], "2200 to 2400": [1.1, 0.001, 0.0, 0.01, 2.8], "2800 to 3000": [0.9, 0.001, 0.0, 0.02, 0.9], "3000 to 3200": [4.4, 0.001, 0.0, 0.03, 2.1]}}, "notes_on_the_results": {"caution": ["Some or all of this glass's cells have partly unmixed, into domains about as wide as a cell. So the values can depend on the cell's size, and needn't be a uniform glass's."], "remarks": ["The cells together hold free molecules, which a real film might lose: 1 C2H6, 7 CH4."]}, "run_times": ["r²SCAN+rVV10 relaxation, perturbation theory and Allen–Feldman sums in our DFT code, 5 runs (119 to 121 atoms): 1,308 to 1,607 s each on 16 vCPUs (AMD EPYC).", "r²SCAN+rVV10 relaxation, perturbation theory with a field and Allen–Feldman sums in our DFT code (119 atoms): 1,572 s on 16 vCPUs (AMD EPYC)."]}